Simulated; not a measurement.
{"formula": "Y(SeO3)F", "space_group": "P2_1/m", "property": "band gap", "method": {"name": "HSE06, without phonons or spin–orbit coupling, but for the values that name the coupling", "program": "dft"}, "notes": ["HSE06's band edges were sought on its k-mesh, at points where the ground state's bands lie at or near their edges, and where its own levels pointed to a narrower gap. So a place that symmetry doesn't fix is usually taken from those bands, and is only rough.", "Coordinates of k are in the reciprocal axes of the conventional cell.", "The remaining notes are on the crystal's structure and ground state.", "A real form can lie above another if it is made at high pressure or temperature. DFT can also misrank two forms, as r²SCAN puts rutile above anatase, and hcp Co above bcc."], "caution": "The crystal's structure or ground state is in some doubt; see the notes after the results.", "values": {"band_gap_eV": 5.49, "gap_type": "indirect", "valence_top_at": "zone-boundary point k = (0.5, 0, 0)", "conduction_bottom_at": "zone-boundary point k = (0.5, 0, −0.5)", "least_direct_gap_eV": 5.6, "least_direct_gap_at": "near k = (0.48, 0, −0.33)", "band_gap_with_spin_orbit_eV": 5.49}, "structure": {"cell": {"a": 4.387, "b": 7.012, "c": 6.562, "beta": 95.68}, "sites": [["Y", "2e", 0.0401, 0.25, 0.1326], ["Se", "2e", 0.8175, 0.25, 0.6482], ["O", "2e", 0.0781, 0.25, 0.4797], ["O", "4f", 0.0566, 0.5741, 0.1808], ["F", "2e", 0.5396, 0.25, 0.1411]], "relaxed_in": "r²SCAN", "starting_structure": "a calculated one from the Materials Project"}, "ground_state": {"method": "r²SCAN", "program": "dft", "energy_above_hull_meV_per_atom": 11, "band_gap_eV": 4.45, "magnetic_order": "none"}, "notes_on_the_results": {"notes": ["Spin–orbit coupling doesn't change the gap in r²SCAN on this structure, and so is taken not to change HSE06's.", "The remaining notes are on the crystal's structure and ground state.", "Another structure of this formula, one from the Materials Project in space group P2_1/c, lies 7 meV per atom below the crystal."], "on_the_method": {"known_error": "In our tests on crystals other than halides to which it gave 4 to 6 eV, HSE06 missed 14 measured band gaps by 0.4 eV on average, nearly always too narrow, and 28 edges of absorption by as much, either way."}}, "run_times": {"this_property": ["HSE06 single point with band energies (12 atoms, 24 k-points, bands at 3 k-points): 26 s on 16 vCPUs (Intel Xeon).", "r²SCAN+SOC single point with band energies (12 atoms, 48 k-points, with a search for the band edges): 3.9 min on 16 vCPUs (AMD EPYC).", "Together these used 69 vCPU-minutes.", "Of these, the runs added for a study of the band edges with spin–orbit coupling used 62 vCPU-minutes."]}}